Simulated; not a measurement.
{"formula": "Mn3PaSe6", "space_group": "R3", "property": "band gap", "method": {"name": "HSE06, without phonons or spin–orbit coupling", "program": "dft", "known_error": "In our tests HSE06 and r²SCAN disagreed on which magnets are half-metals, as on Co₂MnSi and Co₂FeSi, and we have no test of one spin's gap against measurement."}, "notes": ["HSE06 exaggerates a metal's splitting of the spins, and can make a half-metal of one that really has no such gap, or no moments.", "The calculation keeps the crystal's symmetry, so it could miss a gap that needs orbitals or charges to order, or atoms to pair.", "The remaining notes are on the crystal's structure and ground state.", "Few compounds of Pa have been made, so a missing competing phase is likelier than usual.", "A partly filled 5f shell has several states in r²SCAN, and a calculation can end in one that is up to 0.1 eV per atom above the lowest, with another gap and another ranking of the magnetic orders.", "r²SCAN puts the filled 5f levels of protactinium too high and the empty ones too low, which can close a gap, and then makes its magnetic order unreliable.", "Without a U, r²SCAN can turn an insulating sulfide or selenide with moments into a metal, as r²SCAN did GaV₄S₈ in our tests, though most such metals had no gap in HSE06 either.", "r²SCAN can give a metal moments that are too large, or that the real one lacks, and can choose the wrong order."], "caution": "The crystal's structure or ground state is in some doubt; see the notes after the results.", "structure": {"cell": {"a": 6.693, "c": 18.555}, "sites": [["Mn", "3a", 0, 0, 0], ["Mn", "3a", 0, 0, 0.187], ["Mn", "3a", 0, 0, 0.4984], ["Pa", "3a", 0, 0, 0.6842], ["Se", "9b", 0.0087, 0.6567, 0.2552], ["Se", "9b", 0.0173, 0.3655, 0.7602]], "relaxed_in": "r²SCAN", "starting_structure": "a calculated one from the Alexandria database"}, "values": {"band_gap_eV": 0.0, "gap_of_one_spin_eV": 2.76}, "ground_state": {"method": "r²SCAN", "program": "dft", "energy_above_hull_meV_per_atom": 66, "band_gap_eV": 0.0, "band_gap_with_spin_orbit_eV": 0.0, "magnetic_order": "ferromagnetic", "kind_of_order_is_decided_in_this_method": false}, "notes_on_the_results": {"notes": ["It is a half-metal in HSE06: the minority spin has a gap of 2.76 eV, with the Fermi level about 1.0 eV above the gap's lower edge.", "In r²SCAN it is a half-metal too.", "The remaining notes are on the crystal's structure and ground state.", "The ground state's moments on protactinium are the spins alone, without the orbital moments that spin–orbit coupling brings. The real moments on protactinium, and their order, may be quite different, or they may vanish.", "The magnetic order is undecided, since the lowest states are too close to rank with confidence."]}, "run_times": {"this_property": ["HSE06 single point with band energies, 2 runs (10 atoms, 4×4×4 k-mesh, bands at 5 k-points, spin-polarised): 7.0 to 13 min each on 16 vCPUs (Intel Xeon).", "PBEsol+U single point, 3 runs (10 atoms, 16 k-points, spin-polarised): 23 s to 1.7 min each on 4 vCPUs (Intel Xeon), summing to 2.5 min.", "PBEsol+U search for the lowest filling of the orbitals (10 atoms, 16 k-points, spin-polarised, light settings): 4.2 min on 4 vCPUs (Intel Xeon).", "Together these used 5.7 vCPU-hours."]}}